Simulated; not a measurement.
{"formula": "AgNb3O8", "space_group": "Ibam", "property": "surface energy and band edges", "of": {"face": "(1 1 0)", "terminations": ["O, with O at 0.81 Å and 2 O at 1.62 Å beneath it as cut", "3 O, with Ag2Nb2 at 0.98 Å beneath it as cut"]}, "method": {"name": "r²SCAN on a slab, with HSE06 for the band edges that are marked so", "program": "dft", "known_error": "In our tests on ten faces, ionisation energies were on average 0.4 eV off in HSE06 and 0.8 in r²SCAN, and up to 1.1 and 1.7 too low (MgO), and seven faces' affinities 0.3 and 0.4 eV off on average, and up to 0.9 and 1.2; the surface energy is untested."}, "notes": ["The band edges are the crystal's own, and leave out the face's states in the gap, which either side may hold.", "The cut parts a slightly buckled plane of atoms, and a face that ends in the whole plane can have very different values.", "The cut breaks 11.1 Nb–O (1.97 to 2.22 Å) and 8.9 Ag–O (2.48 to 2.73 Å) bonds per nm², for the two new faces together.", "The slab's two sides differ, so its energy and stress are their means, and any pair of numbers is in the order of the terminations.", "The slab is bare and stoichiometric. A learned potential (PET-OMat) chose its cut and starting positions, from which r²SCAN relaxed it, with its middle held. A reconstruction may have been missed.", "The remaining notes are on the crystal's structure and ground state.", "The measured crystal that matches it was made under high pressure, and may be only metastable at normal pressure.", "A real form can lie above another if it is made at high pressure or temperature. DFT can also misrank two forms, as r²SCAN puts rutile above anatase, and hcp Co above bcc.", "r²SCAN puts Cu's and Ag's filled d levels too high, so such a compound's gap is typically 0.8 to 1.5 eV too narrow, and can close."], "caution": "Some of these results are doubtful; see the notes after them.", "values": {"mean_surface_energy_J_per_m2": 1.03, "ionisation_energy_eV": [7.54, 6.05], "electron_affinity_eV": [5.63, 4.14], "ionisation_energy_hse06_eV": [8.42, 6.86], "electron_affinity_hse06_eV": [5.38, 3.81], "filled_surface_states_above_valence_top_eV": 0.2, "mean_tensile_surface_stress_averaged_over_directions_N_per_m": 2.8, "outer_atoms_move_out_from_slab_middle_A": [{"O": 0.01}, {"O": {"least": -0.22, "greatest": -0.11}}]}, "structure": {"cell": {"a": 7.396, "b": 10.359, "c": 7.048}, "sites": [["Ag", "4a", 0, 0, 0.25], ["Nb", "4b", 0.5, 0, 0.25], ["Nb", "8j", 0.2453, 0.2338, 0], ["O", "8j", 0.0124, 0.1684, 0], ["O", "8j", 0.1097, 0.5744, 0], ["O", "16k", 0.1924, 0.3581, 0.1994]], "relaxed_in": "r²SCAN", "starting_structure": "a measured one from the Crystallography Open Database", "slab": {"atoms": 72, "thickness_A": 18.1, "surface_cell": {"a": 7.05, "b": 7.27, "gamma": 61.0}}}, "ground_state": {"method": "r²SCAN", "program": "dft", "energy_above_hull_meV_per_atom": 9, "magnetic_order": "none"}, "notes_on_the_results": {"notes": ["The surface stress isn't converged with thickness: a thinner slab gives 3.3 N/m.", "The remaining notes are on the crystal's structure and ground state.", "The crystal lies 9 meV per atom above another structure of this formula, one built by analogy with a form of AgTa₃O₈, in space group P2_1/c."]}, "run_times": {"this_property": ["The learned potential PET-OMat, first guess at the structure, which DFT may not use (24 atoms): 11 s on 4 vCPUs (AMD EPYC).", "The learned potential PET-OMat, screening and relaxations of candidate slabs, 4 runs: from 3.4 min (at most 128 atoms, 1 face) to 14 min (at most 128 atoms, 12 faces) on 16 vCPUs, summing to 28 min.", "r²SCAN relaxation in a fixed cell, 2 runs (48 atoms, 9 k-points, cell with vacuum): 55 s (7 steps) and 88 s (9 steps) on 4 vCPUs (Intel Xeon 6975P-C).", "r²SCAN relaxation in a fixed cell (72 atoms, 9 k-points, cell with vacuum, 9 steps): 5 s on one H100 GPU.", "r²SCAN single point, 6 runs: from 9 s (24 atoms, 45 k-points) to 65 s (48 atoms, 9 k-points, cell with vacuum) on 4 vCPUs, summing to 3.3 min.", "r²SCAN relaxation in a fixed cell, 5 runs (9 k-points, cell with vacuum): from 24 s (48 atoms, 8 steps) to 2.1 min (72 atoms, 16 steps) on 16 vCPUs (Intel Xeon), summing to 5.9 min.", "r²SCAN single point, 7 runs (cell with vacuum): from 14 s (48 atoms, 9 k-points) to 27 s (72 atoms, 9 k-points) on 16 vCPUs, summing to 2.1 min.", "r²SCAN single point, 3 runs (48 atoms, 4 k-points, cell with vacuum): 27 to 31 s each on 4 vCPUs (Intel Xeon), summing to 87 s.", "r²SCAN single point with band energies, 4 runs (9 k-points, cell with vacuum): from 24 s (72 atoms, bands at 20 k-points) to 78 s (96 atoms, bands at 20 k-points) on 16 vCPUs, summing to 2.5 min.", "r²SCAN single point with band energies, 2 runs (24 atoms, bands at 1 k-point): 11 s (3×3×3 k-mesh) and 14 s (45 k-points) on 4 vCPUs (Intel Xeon).", "HSE06 single point with band energies (24 atoms, 45 k-points, bands at 2 k-points): 27 s on 16 vCPUs (Intel Xeon).", "HSE06 single point, 4 runs (4 k-points, cell with vacuum): from 36 s (48 atoms) to 52 s (72 atoms) on 16 vCPUs, summing to 2.9 min.", "Together these used 12 vCPU-hours and 5 s of an H100.", "These runs were for 4 cuts of its faces together."]}}